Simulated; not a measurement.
{"formula": "CeB4", "space_group": "P4/mbm", "property": "relaxed structure and ground state", "method": {"name": "BEEF-vdW", "program": "VASP 6.6.1", "in_general": "The crystal is relaxed with density functional theory in VASP, a plane-wave PAW code, using BEEF-vdW, a nonlocal van der Waals functional that was trained on molecules, solids and surfaces, with spin. DFT starts from a learned potential's guess (PET-MAD or PET-OMat) where that lies near the starting structure, and from the starting structure too where the guess goes far. A few collinear magnetic orders are tried wherever a moment survives, and the relaxation keeps the starting symmetry unless such an order lowers it. All this is at 0 K, for perfectly ordered crystals, without zero-point energy, spin–orbit coupling or a Hubbard U. VASP gives the energies, forces and stresses, and our own optimiser moves the atoms and the cell, with the stress corrected for the finite cutoff."}, "notes": ["Ce's 4f electrons are in the valence. Functionals often place such levels poorly, and we haven't tested BEEF-vdW on them."], "caution": "Some of these results are doubtful; see the notes after them.", "structure": {"cell": {"a": 7.192, "c": 4.093}, "sites": [["Ce", "4g", 0.1863, 0.6863, 0], ["B", "4e", 0, 0, 0.2022], ["B", "4h", 0.4118, 0.9118, 0.5], ["B", "8j", 0.0388, 0.176, 0.5]], "relaxed_in": "BEEF-vdW", "starting_structure": "a measured one from the Crystallography Open Database", "before_relaxation": {"space_group": "P4/mbm", "cell": {"a": 7.203, "c": 4.101}, "sites": [["Ce", "4g", 0.1855, 0.6855, 0], ["B", "4e", 0, 0, 0.202], ["B", "4h", 0.412, 0.912, 0.5], ["B", "8j", 0.0388, 0.1745, 0.5]]}}, "values": {"volume_Å3_per_atom": 10.59, "density_g_per_cm3": 5.75, "formation_energy_eV_per_atom": -0.623, "band_gap_eV": 0.0, "magnetic_order": "ferromagnetic", "net_spin_moment_μB_per_formula_unit": 0.44, "largest_atomic_spin_moment_μB": 0.38}, "measured": ["Measured at an unlisted temperature: a = 7.203 Å and c = 4.101 Å (Zeitschrift für Naturforschung B 62, 896, 2007; COD 7209492). The relaxed volume is 0.5% smaller. In the measured cell, the relaxed fractional coordinates put every atom within 0.02 Å of its measured place."], "notes_on_the_results": {"notes": ["Relaxed CeB₄: space group P4/mbm, 20 atoms in the primitive cell, 10.59 Å³ per atom, 5.75 g/cm³", "Neighbours: Ce has 18 B at 2.75 to 3.07 Å and 5 Ce (4 at 3.71 and 1 at 3.79 Å). B1 has 5 B (1 at 1.66 and 4 at 1.78 Å) and 4 Ce at 2.75 Å. B2 has 3 B (2 at 1.73 and 1 at 1.79 Å) and 6 Ce (4 at 2.93 and 2 at 3.07 Å). B3 has 5 B (1 at 1.73, 2 at 1.78 and 2 at 1.83 Å) and 4 Ce (2 at 2.79 and 2 at 2.85 Å).", "Formation energy: −0.623 eV per atom, from fcc Ce (space group Fm-3m) and α-rhombohedral B (space group R-3m).", "Magnetism: ferromagnetic, with a net moment of 0.44 μB per formula unit (μ₀M = 0.096 T). The moments within atomic spheres, whose radii are about 0.4 of each atom's shortest bond and so grow with it, are Ce 0.38 μB. DFT often gives a metal weak moments that the real one lacks, so these may not be real.", "This is the lowest state found from 12 collinear starts. On the structure relaxed from parallel spins, rougher runs with fewer k-points give the states these energies in meV per Ce: parallel, 0; no moments, +0.4. With the full k-points, and relaxed only where that promised a gain, the best other state lies 4.9 meV per Ce higher.", "Band gap (BEEF-vdW): none, so it is a metal. The density of states at the Fermi level, averaged over about 0.1 eV, is 0.76 per eV per atom. Its spin polarisation is 51%, in favour of the majority spin."]}, "run_times": {"this_calculation": ["VASP, BEEF-vdW single point, 16 runs: from 52 s (20 atoms, 128 k-points, light settings) to 29 min (20 atoms, 128 k-points, spin-polarised, light settings) on 32 vCPUs, summing to 99 min.", "The learned potential PET-OMat, finite-difference Hessian to precondition DFT's relaxation (20 atoms): 12 s on 4 vCPUs (AMD EPYC).", "VASP, BEEF-vdW relaxation (20 atoms, 80 k-points, spin-polarised, 4 steps): 8.7 min on 32 vCPUs (AMD EPYC).", "VASP, BEEF-vdW single point with band energies (20 atoms, 216 k-points, bands at 77 k-points, spin-polarised): 5.4 min on 32 vCPUs (AMD EPYC).", "Together these used 60 vCPU-hours."]}}